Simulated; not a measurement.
{"formula": "CdF2", "space_group": "Fm-3m", "property": "sound speeds, the Debye temperature, and rough estimates of the thermal conductivity", "method": {"name": "Christoffel's equation for sound, starting from the crystal as relaxed in optB88-vdW", "program": "VASP 6.6.1", "run_in": "optB88-vdW", "by_quantity": ["Debye temperature, longitudinal speed of sound, transverse speed of sound: optB88-vdW, from the elastic constants"], "in_general": "The elastic constants, from strained cells in the ground state's own method, give the speeds and the Debye temperature. Cahill's model gives the conductivity of a glass, and Slack's formula a rough one for the crystal, with no scattering calculated and the anharmonicity guessed from Poisson's ratio. In our test on 51 measured crystals, with r²SCAN's elastic constants, Slack's was typically off by a factor of 2.6, either way. The ground state's own program gives the stresses. Our own scripts fit the elastic constants to them, and apply the published formulas."}, "values": {"longitudinal_sound_speed_of_a_polycrystal_in_km/s": 4.79, "shear_sound_speed_of_a_polycrystal_in_km/s": 2.18, "Debye_mean_of_the_sound_speeds_in_km/s": 2.41, "highest_sound_speed_in_any_direction_in_km/s": 5.3, "lowest_sound_speed_in_any_direction_in_km/s": 1.77, "acoustic_impedance_of_a_polycrystal_in_MRayl": 29.8, "Debye_temperature_from_the_elastic_constants_in_K": 302, "least_lattice_thermal_conductivity_at_300_K_by_Cahill's_model_in_W/(m_K)": 0.82, "lattice_thermal_conductivity_at_300_K_by_Slack's_formula_in_W/(m_K)": 3.0}, "structure": {"cell": {"a": 5.433}, "sites": [["Cd", "4a", 0, 0, 0], ["F", "8c", 0.25, 0.25, 0.25]], "relaxed_in": "optB88-vdW", "starting_structure": "a measured one from the Crystallography Open Database"}, "notes_on_the_results": {"notes": ["Sound, from the elastic constants by VASP's optB88-vdW: in a polycrystal 4.79 km/s lengthwise and 2.18 in shear, from a bulk modulus of 103 GPa, a shear modulus of 29.7 GPa and a density of 6.23 g/cm³. Its acoustic impedance is 29.8 MRayl.", "The three waves' speeds in km/s are 5.30, 1.77 and 1.77 along a. Over all directions they range from 1.77 to 5.30.", "Debye temperature: 302 K, from a mean speed of 2.41 km/s, which is over the single crystal's directions and weights the slowest waves most.", "Cahill's model gives 0.82 W/(m K) at 300 K for the conductivity that its lattice would have as a glass, which is roughly the least that it could have.", "Slack's formula gives 3 W/(m K) at 300 K, for 3 atoms in the primitive cell and a Grüneisen parameter of 2.30, which is only guessed from Poisson's ratio, 0.37. No scattering of phonons was calculated."]}, "run_times": {"this_calculation": ["The learned potential PET-OMat, finite-difference Hessian to precondition DFT's relaxation, 2 runs (3 atoms): 10 s each on 4 vCPUs (AMD EPYC).", "VASP, optB88-vdW relaxation in a fixed cell for the elastic constants, 2 runs (3 atoms, 432 k-points, 2 steps): 37 to 42 s each on 16 vCPUs (AMD EPYC).", "Together these used 22 vCPU-minutes."]}}